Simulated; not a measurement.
{"material": "monolayer phosphorene on Ti(11-20)", "family": "contacts to monolayer semiconductors", "design": {"channel": "phosphorene", "contact": "Ti", "face": "(11-20)"}, "system": "monolayer phosphorene on Ti(11-20)", "channel": "phosphorene", "contact": "Ti", "contact_structure": "hcp", "contact_face": "(11-20)", "method": "One unstrained sheet on a slab of the contact, relaxed in r²SCAN+rVV10 by our DFT code, with 0.1 eV of Gaussian smearing, from a structure that the learned potential PET-MAD had chosen and relaxed. The free sheet's HSE06 band edges, with spin–orbit shifts from r²SCAN in VASP, are placed by the electrostatic potential at the sheet's innermost atoms. The values are the cells' weighted mean.", "check_against_measurements": {"summary": "Against published spectra of 18 monolayers on clean conductors (such as those of Bruix et al.), hole barriers were 0.20 eV off (root mean square, and 0.64 at worst), and the change from one channel to another 0.13 eV off, while three monolayer transistors' electron barriers (Xing et al. and Liu et al.) were 0.16 to 0.63 eV under the calculated ones. The change from one contact to another is much less sure: in those spectra it was 0.23 eV off, no better than predicting no change (0.20), and in devices, mostly of thicker flakes that were calculated as one sheet, it was 0.34 eV off against 0.42, a gain that rests on one laboratory's series, with only 5 of 14 large calculated changes measured at half their size or more. One more measured contact gave no result, as its relaxation didn't settle. A later comparison, with one spectrum each of MoSSe, WSSe, PtTe₂, phosphorene, arsenene and PbI₂ (such as that of Sakano et al.), was worse: their hole barriers were 0.38 eV off (0.73 for phosphorene), and a change of channel 0.41 eV, against 0.73 for predicting none. Beyond those, only the dichalcogenides of Mo and W, PtSe₂, InSe and GaSe were compared. The other properties, the metallic compounds and most of the other contacts weren't.", "properties": {"electron barrier": {"bar": "missed, with an error of 0.23 eV in a change of contact in spectra, against 0.20 for predicting no change, though it met the bar in devices and, over all the spectra, for a change of channel", "least_change_taken_as_resolved": "0.45 eV"}, "hole barrier": {"bar": "missed, with an error of 0.23 eV in a change of contact in spectra, against 0.20 for predicting no change, though it met the bar in devices and, over all the spectra, for a change of channel", "least_change_taken_as_resolved": "0.45 eV"}}, "failed": {"a barrier's change between two contacts, against spectra": "an error in a change of 0.23 eV, against a bar of 0.40 and 0.20 for predicting no change, though it beat that against devices"}}, "limits": "This is an ideal, clean and static contact to an undoped sheet, unlike a metal that is evaporated straight onto one. The free sheet's edges are moved rigidly, which leaves out the contact's screening of the gap and the mixing of their states. Barriers read from transistors can be far lower. Only pure Fe, Co and Ni have spin, and no charge density wave is looked for, though a contact's free top layer can relax into one. The sheet can shift one thin slab's work function by up to about 0.3 eV.", "caution": "Some of these results are doubtful; see the notes after them.", "definitions": "The electron barrier is the sheet's conduction edge less the Fermi level, and the hole barrier the Fermi level less its valence edge. The spacing is between the two facing planes of atoms. The work of separation parts the two without letting either relax.", "free_sheet": {"structure": "black phosphorus", "lattice_A": [3.287, 4.587], "ionisation_energy_eV": 5.432, "electron_affinity_eV": 3.915}, "values": {"electron_barrier_eV": 1.404, "hole_barrier_eV": 0.113, "work_function_of_slab_underside_eV": 3.252, "vacuum_level_change_on_adding_sheet_eV": 1.849, "rigid_work_of_separation_J_per_m2": 8.467, "spacing_between_outer_planes_A": 1.326}, "cells": [{"contact_thickness": "6 planes", "contact_strains": [-0.0084, -0.0278], "area_A2": 45.22, "weight": 0.5, "values": {"electron_barrier_eV": 1.406, "hole_barrier_eV": 0.112, "work_function_of_slab_underside_eV": 3.243, "vacuum_level_change_on_adding_sheet_eV": 1.859, "rigid_work_of_separation_J_per_m2": 8.456, "spacing_between_outer_planes_A": 1.327}, "largest_force_eV_per_A": 0.016, "structure_from_learned_potential": {"cell_A": [[0.0, 4.587, 0.0], [-9.86, 0.0, 0.0], [0.0, 0.0, 25.986]], "symbols": ["P", "P", "P", "P", "P", "P", "P", "P", "P", "P", "P", "P", "Ti", "Ti", "Ti", "Ti", "Ti", "Ti", "Ti", "Ti", "Ti", "Ti", "Ti", "Ti", "Ti", "Ti", "Ti", "Ti", "Ti", "Ti", "Ti", "Ti", "Ti", "Ti", "Ti", "Ti"], "positions_A": [[-16.098, 1.65, 18.618], [-14.605, 3.261, 18.986], [-14.995, 4.762, 17.296], [-15.121, 6.917, 15.162], [-12.709, 2.073, 18.933], [-11.041, 3.453, 18.418], [-11.784, 4.067, 16.38], [-13.059, 5.727, 16.95], [-9.64, 1.913, 17.593], [-7.655, 2.858, 17.378], [-7.806, 4.598, 15.238], [-10.217, 6.777, 15.424], [-5.435, 0.023, 14.723], [-0.262, -0.071, 14.555], [-2.836, 2.378, 14.791], [-7.723, 2.292, 14.79], [-7.528, 0.005, 12.761], [-2.626, 0.004, 12.886], [-5.588, 2.3, 12.76], [-0.701, 2.259, 12.866], [0.0, 0.0, 11.354], [-4.93, 0.0, 11.354], [-8.217, 2.293, 11.354], [-3.287, 2.293, 11.354], [-2.465, 0.0, 9.861], [-7.395, 0.0, 9.861], [-0.822, 2.293, 9.861], [-5.752, 2.293, 9.861], [-4.93, 0.0, 8.366], [0.0, 0.0, 8.366], [-3.287, 2.293, 8.366], [-8.217, 2.293, 8.366], [-7.395, 0.0, 7.0], [-2.465, 0.0, 7.0], [-5.752, 2.293, 7.0], [-0.822, 2.293, 7.0]]}, "structure_after_dft": {"cell_A": [[0.0, 4.587, 0.0], [-9.86, 0.0, 0.0], [0.0, 0.0, 25.986]], "symbols": ["P", "P", "P", "P", "P", "P", "P", "P", "P", "P", "P", "P", "Ti", "Ti", "Ti", "Ti", "Ti", "Ti", "Ti", "Ti", "Ti", "Ti", "Ti", "Ti", "Ti", "Ti", "Ti", "Ti", "Ti", "Ti", "Ti", "Ti", "Ti", "Ti", "Ti", "Ti"], "positions_A": [[-16.203, 1.573, 18.655], [-14.704, 3.229, 18.99], [-15.136, 4.7, 17.303], [-15.178, 6.939, 15.165], [-12.844, 1.984, 18.876], [-11.18, 3.382, 18.399], [-11.888, 4.001, 16.337], [-13.197, 5.657, 16.89], [-9.751, 1.839, 17.605], [-7.754, 2.793, 17.437], [-7.841, 4.636, 15.202], [-10.296, 6.805, 15.43], [-5.471, 0.044, 14.731], [-0.315, -0.066, 14.577], [-2.916, 2.324, 14.756], [-7.768, 2.335, 14.845], [-7.537, 0.03, 12.732], [-2.616, -0.005, 12.839], [-5.58, 2.3, 12.74], [-0.659, 2.23, 12.853], [0.0, 0.0, 11.315], [-4.93, 0.0, 11.315], [-8.217, 2.293, 11.315], [-3.287, 2.293, 11.315], [-2.465, 0.0, 9.865], [-7.395, 0.0, 9.865], [-0.822, 2.293, 9.865], [-5.752, 2.293, 9.865], [-4.93, 0.0, 8.404], [0.0, 0.0, 8.404], [-3.287, 2.293, 8.404], [-8.217, 2.293, 8.404], [-7.395, 0.0, 7.034], [-2.465, 0.0, 7.034], [-5.752, 2.293, 7.034], [-0.822, 2.293, 7.034]]}}, {"contact_thickness": "7 planes", "contact_strains": [-0.0084, -0.0278], "area_A2": 45.22, "weight": 0.5, "values": {"electron_barrier_eV": 1.402, "hole_barrier_eV": 0.115, "work_function_of_slab_underside_eV": 3.262, "vacuum_level_change_on_adding_sheet_eV": 1.838, "rigid_work_of_separation_J_per_m2": 8.478, "spacing_between_outer_planes_A": 1.324}, "largest_force_eV_per_A": 0.015, "structure_from_learned_potential": {"cell_A": [[0.0, 4.587, 0.0], [-9.86, 0.0, 0.0], [0.0, 0.0, 27.487]], "symbols": ["P", "P", "P", "P", "P", "P", "P", "P", "P", "P", "P", "P", "Ti", "Ti", "Ti", "Ti", "Ti", "Ti", "Ti", "Ti", "Ti", "Ti", "Ti", "Ti", "Ti", "Ti", "Ti", "Ti", "Ti", "Ti", "Ti", "Ti", "Ti", "Ti", "Ti", "Ti", "Ti", "Ti", "Ti", "Ti"], "positions_A": [[-16.106, 1.654, 20.118], [-14.615, 3.266, 20.486], [-15.002, 4.767, 18.796], [-15.125, 6.919, 16.666], [-12.718, 2.08, 20.435], [-11.051, 3.461, 19.921], [-11.79, 4.073, 17.88], [-13.065, 5.734, 18.45], [-9.651, 1.919, 19.098], [-7.663, 2.858, 18.875], [-7.808, 4.599, 16.744], [-10.22, 6.783, 16.93], [-5.438, 0.025, 16.227], [-0.264, -0.066, 16.062], [-2.838, 2.383, 16.291], [-7.726, 2.292, 16.287], [-7.535, 0.005, 14.266], [-2.626, 0.006, 14.381], [-5.581, 2.3, 14.264], [-0.692, 2.262, 14.368], [0.0, 0.0, 12.845], [-4.93, 0.0, 12.845], [-8.217, 2.293, 12.845], [-3.287, 2.293, 12.845], [-2.465, 0.0, 11.401], [-7.395, 0.0, 11.401], [-0.822, 2.293, 11.401], [-5.752, 2.293, 11.401], [-4.93, 0.0, 9.848], [0.0, 0.0, 9.848], [-3.287, 2.293, 9.848], [-8.217, 2.293, 9.848], [-7.395, 0.0, 8.365], [-2.465, 0.0, 8.365], [-5.752, 2.293, 8.365], [-0.822, 2.293, 8.365], [0.0, 0.0, 7.0], [-4.93, 0.0, 7.0], [-8.217, 2.293, 7.0], [-3.287, 2.293, 7.0]]}, "structure_after_dft": {"cell_A": [[0.0, 4.587, 0.0], [-9.86, 0.0, 0.0], [0.0, 0.0, 27.487]], "symbols": ["P", "P", "P", "P", "P", "P", "P", "P", "P", "P", "P", "P", "Ti", "Ti", "Ti", "Ti", "Ti", "Ti", "Ti", "Ti", "Ti", "Ti", "Ti", "Ti", "Ti", "Ti", "Ti", "Ti", "Ti", "Ti", "Ti", "Ti", "Ti", "Ti", "Ti", "Ti", "Ti", "Ti", "Ti", "Ti"], "positions_A": [[-16.2, 1.57, 20.16], [-14.7, 3.227, 20.494], [-15.132, 4.698, 18.807], [-15.175, 6.938, 16.666], [-12.84, 1.984, 20.378], [-11.176, 3.381, 19.901], [-11.886, 4.0, 17.836], [-13.195, 5.654, 18.392], [-9.748, 1.836, 19.11], [-7.751, 2.791, 18.943], [-7.837, 4.636, 16.702], [-10.293, 6.806, 16.933], [-5.466, 0.043, 16.234], [-0.311, -0.068, 16.079], [-2.913, 2.321, 16.26], [-7.764, 2.335, 16.353], [-7.538, 0.03, 14.232], [-2.621, -0.012, 14.347], [-5.578, 2.3, 14.241], [-0.654, 2.228, 14.357], [0.0, 0.0, 12.812], [-4.93, 0.0, 12.812], [-8.217, 2.293, 12.812], [-3.287, 2.293, 12.812], [-2.465, 0.0, 11.352], [-7.395, 0.0, 11.352], [-0.822, 2.293, 11.352], [-5.752, 2.293, 11.352], [-4.93, 0.0, 9.885], [0.0, 0.0, 9.885], [-3.287, 2.293, 9.885], [-8.217, 2.293, 9.885], [-7.395, 0.0, 8.421], [-2.465, 0.0, 8.421], [-5.752, 2.293, 8.421], [-0.822, 2.293, 8.421], [0.0, 0.0, 7.044], [-4.93, 0.0, 7.044], [-8.217, 2.293, 7.044], [-3.287, 2.293, 7.044]]}}], "notes_on_the_results": {"notes": ["in the first cell, the atoms of the sheet's lowest plane lie from 0.44 to 2.58 Å over the contact's top plane, and the barriers are means over places that differ by up to 0.50 eV", "in the second cell, the atoms of the sheet's lowest plane lie from 0.43 to 2.58 Å over the contact's top plane, and the barriers are means over places that differ by up to 0.50 eV", "in the slab's own method the sheet's valence edge lies at +0.12 eV from the Fermi level, so with 0.1 eV of smearing holes enter that band and hold the Fermi level there; the hole barrier uses HSE06's edge with its spin–orbit shift, which lies at −0.24 eV from that one", "a bond in the sheet has changed by over 10%, so the barriers only say where the free sheet's edges would lie"]}, "run_times": ["starting structure from the learned potential PET-MAD, 2 runs (36 to 40 atoms): 41 to 71 s each on 16 vCPUs (AMD EPYC, Intel Xeon).", "r²SCAN+rVV10 relaxation in our DFT code, 2 runs (36 to 40 atoms): 143 to 165 s each on 16 vCPUs (AMD EPYC).", "r²SCAN+rVV10 single point in our DFT code, 2 runs (36 to 40 atoms): 60 to 86 s each on 16 vCPUs (AMD EPYC).", "r²SCAN+rVV10 single points on the whole and its two parts in our DFT code, 2 runs (36 to 40 atoms): 77 to 122 s each on 16 vCPUs (AMD EPYC, Intel Xeon)."]}